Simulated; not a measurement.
{"formula": "LaMnCoC2", "space_group": "I-4m2", "property": "optical response and colour of a metal", "method": {"name": "r²SCAN", "program": "dft", "known_error": "In our tests on 21 metals, its reflectance near 633 nm missed the measured one by 4 percentage points in the median, but by 19 to 28 in copper, TiN and AuAl₂, and in an earlier test by 38 in VN."}, "notes": ["The spectrum is that of independent particles, without local fields or spin–orbit coupling. The free electrons' damping isn't calculated, but taken as 0.1 eV. The transitions between bands are smeared by 0.1 eV, and their lifetimes, which would smooth peaks and dips, are left out.", "A reflectance is a flat surface's at normal incidence, and the colour is that of its mirror reflection in daylight. They and ε are means over polarisations. The film is free-standing and has that mean ε, and the sunlight is AM1.5G. The sphere is far smaller than the wavelength, and a value for a range is a mean over photon energy.", "These are the figures of the magnetic order that is given, and can change much with that order. The plasma energy and colour can be far off if the moments are false. r²SCAN misplaces the f levels of La, so the transitions from or to them are unreliable.", "The lowest plasmon is taken as the first energy at which ε₁ rises through zero with an ε₂ under 2, or under 5 if that zero is sharp. The strongest peak of energy loss can lie far higher. Over 8 eV ε₁ often grazes zero, so the plasmon can be many eV wide, and another zero could have counted. Its energy hasn't been tested against measurement.", "The remaining notes are on the crystal's structure and ground state.", "r²SCAN puts the magnetic metals Cr, Fe and Co too low in energy beside many of their compounds, so one that has been made can seem unstable, most of all where that element is among its competing phases.", "r²SCAN can give a metal moments that are too large, or that the real one lacks, and can choose the wrong order."], "caution": "The crystal's structure or ground state is in some doubt; see the notes after the results.", "structure": {"cell": {"a": 3.419, "c": 10.74}, "sites": [["La", "2a", 0, 0, 0], ["Mn", "2c", 0, 0.5, 0.25], ["Co", "2d", 0, 0.5, 0.75], ["C", "4e", 0, 0, 0.3406]], "relaxed_in": "r²SCAN", "starting_structure": "a guess, made by putting other elements into a known structure and scaling its cell"}, "values": {"unscreened_plasma_energy_of_free_electrons_eV": 2.4, "least_unscreened_plasma_energy_over_polarisations_eV": 1.56, "polarisation_of_plasmon_and_onset": "across c", "lowest_plasmon_eV": 11.73, "interband_onset_eV": null, "reflectance_percent": {"450 nm": 44, "550 nm": 47, "633 nm": 52, "650 nm": 52}, "permittivity_at_633_nm": {"ε1": 0.43, "ε2": 18}, "interband_ε2": {"0.5 eV": 62, "0.75 eV": 43, "1 eV": 24, "1.25 eV": 30, "1.5 eV": 20, "2 eV": 17, "3 eV": 11, "5 eV": 9.4}, "colour_CIELAB": {"L*": 75, "a*": 1, "b*": 3, "C*": 4}, "sunlight_absorbed_by_an_opaque_piece_percent": 47, "daylight_through_a_10_nm_film_percent": 28, "width_of_hyperbolic_range_eV": 0.0, "absorption_of_a_small_sphere_in_water_um2_per_um3": {"400 to 700 nm": 18, "700 to 1350 nm": 5.7}, "mean_interband_ε2_from_800_to_2500_nm": 35}, "ground_state": {"method": "r²SCAN", "program": "dft", "energy_above_hull_meV_per_atom": 127, "magnetic_order": "antiferromagnetic"}, "notes_on_the_results": {"notes": ["The free electrons' plasma energy is 2.40 eV (2.7 across c and 1.6 along c). The plasmon is given for light polarised across c, where the crystal conducts best. That polarisation's ε₁ first rises through zero at 0.48 eV, but with an ε₂ of 68 that is too damped to count as a plasmon. The lowest zero that is sharp, or has little loss, is the plasmon at 11.73 eV.", "Up to 8 eV, the mean ε₂ of the transitions between bands has a local peak of 10 at 4.5 eV. For light polarised across c, the ε₂ of the transitions between bands is already over 1 at 0.3 eV, the lowest energy that is looked at, so no onset is given. A clear window, in which it stays under 1 just above the plasmon, is looked for only where the plasmon lies under 5 eV.", "At 633 nm, by axis, ε is 1.7 + 20i across c and −2.1 + 14i along c.", "Between 0.5 and 5 eV, a small sphere of it in water absorbs with its most prominent peak at 3.88 eV, where its cross-section for each volume is 33 μm² per μm³ and ε is 1.2 + 8.6i for the polarisation that absorbs most. By 5 eV that cross-section has risen further, to 45. The sphere's plasmon needs ε₁ near −3.5 and a small ε₂.", "From 4.73 eV to 6.51 eV, ε₁ is negative for one polarisation and positive for another, and that is the widest of several such stretches. But to count as hyperbolic it has to be larger in size than ε₂ in both, and no such range is 0.05 eV wide. Within that stretch it comes nearest at 5.40 eV, where ε is −1.3 + 7.7i across c and 5.7 + 8.0i along c.", "The remaining notes are on the crystal's structure and ground state.", "The crystal's relaxation moved far from the starting structure."]}, "run_times": {"this_property": ["r²SCAN single point with independent-particle optics (10 atoms, 800 k-points, 400-point k-mesh for the optics, 138 bands, k·p interpolation between the k-points, spin-polarised): 65 s on 16 vCPUs (AMD EPYC)."]}}